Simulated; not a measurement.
{"formula": "MgPt(BO3)2", "space_group": "R-3", "property": "dielectric response", "method": {"name": "r²SCAN perturbation theory, at 0 K", "program": "dft", "known_error": "In our tests against measurements, in r²SCAN, electronic permittivities under 5, in transition metals' compounds, were typically 10% off (4 crystals), and static ones under 20 were 4% off (85, mostly measured at room temperature)."}, "notes": ["The indices and the reflectance, at normal incidence, hold well below the gap and above the vibrations, and the polarisability is by Clausius and Mossotti's relation. A single permittivity is a mean over directions, and the single index and the reflectance follow from the mean electronic permittivity. The principal indices are listed lowest first, and the birefringence is their spread.", "Tensors have x along a and y in the plane of a and b, and a Born tensor is that of the atom at its site's listed position, with a row for each direction of the field.", "The listed frequencies are harmonic, at Γ and transverse, with each degenerate set given once. Stability away from Γ wasn't calculated.", "The values leave out spin–orbit coupling.", "The remaining notes are on the crystal's structure and ground state.", "In our tests on compounds of Rh, Ir, Pd, Pt or Au with oxygen or a halogen, the gap in r²SCAN was typically 30 to 50% narrower than HSE06's, which may itself be too wide."], "values": {"static_permittivity": 7.6, "electronic_permittivity": 4.37, "ionic_permittivity": 3.23, "refractive_index": 2.09, "principal_refractive_indices": [1.855, 2.2, 2.2], "birefringence": 0.345, "reflectance_below_the_gap": 0.125, "electronic_polarisability_Å3_per_formula_unit": 11.7, "static_permittivity_tensor": [[8.18, 0, 0], [0, 8.18, 0], [0, 0, 6.45]], "electronic_permittivity_tensor": [[4.84, 0, 0], [0, 4.84, 0], [0, 0, 3.44]], "born_charges_e": [{"site": "Mg", "mean": 2.43, "tensor": [[2.21, -0.25, 0], [0.25, 2.21, 0], [0, 0, 2.87]]}, {"site": "Pt", "mean": 3.1, "tensor": [[3.46, -0.19, 0], [0.19, 3.46, 0], [0, 0, 2.39]]}, {"site": "B", "mean": 2.39, "tensor": [[3.16, 1.04, 0], [-1.04, 3.16, 0], [0, 0, 0.84]]}, {"site": "O", "mean": -1.72, "tensor": [[-1.36, -0.03, 0.24], [0.51, -2.64, 0.57], [0.19, 0.33, -1.16]]}], "infrared_active_frequencies_cm-1": [261, 297, 298, 321, 453, 477, 693, 726, 956, 1235], "permittivity_that_each_adds": [0.4, 0.36, 0.14, 0.39, 0.75, 0.06, 0.17, 0.19, 0.0, 0.77], "other_optical_frequencies_cm-1": [282, 342, 440, 497, 679, 736, 932, 1294], "highest_polar_longitudinal_frequency_cm-1": 1382}, "structure": {"cell": {"a": 4.661, "c": 14.709}, "sites": [["Mg", "3a", 0, 0, 0], ["Pt", "3b", 0, 0, 0.5], ["B", "6c", 0, 0, 0.2441], ["O", "18f", 0.0046, 0.2971, 0.2469]], "relaxed_in": "r²SCAN", "starting_structure": "a calculated one, made by putting other elements into a structure from the Materials Project or the Crystallography Open Database and relaxing it with the learned potential PET-OMat"}, "ground_state": {"method": "r²SCAN", "program": "dft", "energy_above_hull_meV_per_atom": 1, "magnetic_order": "none"}, "notes_on_the_results": {"notes": ["Of the 3.23 that the ions add to the mean permittivity, 0.77 comes from the vibration at 1235 cm⁻¹ (kinetic energy 73% B and 27% O), 0.75 from that at 453 cm⁻¹ (55% O, 20% Pt, 14% B and 11% Mg) and 0.40 from that at 261 cm⁻¹ (72% O and 18% Mg). The polar vibrations' mean frequency, weighted by what each adds and taken over inverse squares, is 398 cm⁻¹.", "The lowest optical vibration's kinetic energy is 72% O and 18% Mg, and the highest one's 73% B and 27% O.", "The structure's symmetry forbids piezoelectricity."]}, "run_times": {"this_property": ["r²SCAN DFPT Γ-point phonons, permittivity and Born charges with their ground state (10 atoms, 196 k-points, further k-points of its own for the field's response): 21 s on 16 vCPUs (Intel Xeon)."]}}